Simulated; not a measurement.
{"formula": "Cs2Mn3InF12", "space_group": "R-3m", "property": "Bader charges", "method": {"name": "r²SCAN+U (U = 1.7 eV on Mn), with Bader's analysis of the density", "program": "our DFT code", "known_error": "In our tests on over 100 crystals, our DFT code's and VASP's mean charges of an element differed by 0.01 e in the median, and by about 0.3 e at most, in perchlorates, where our DFT code's match a calculation with all the electrons."}, "notes": ["A Bader charge is not an oxidation state: in a salt it's usually smaller, and in an alloy it also counts how the atoms share the space.", "Our own script averages the atoms' charges, and gives any maximum of the density on a bond between two like atoms of a non-metal or metalloid to those atoms.", "Electrons between the atoms, as in an electride, count as an atom's unless the density has a maximum there.", "The remaining notes are on the crystal's structure and ground state.", "r²SCAN+U can choose the wrong magnetic order, or give one to a crystal that really has none."], "caution": "The crystal's structure or ground state is in some doubt; see the notes after the results.", "structure": {"cell": {"a": 7.505, "c": 19.185}, "sites": [["Cs", "6c", 0, 0, 0.3819], ["Mn", "9d", 0.5, 0, 0.5], ["In", "3a", 0, 0, 0], ["F", "18h", 0.1278, 0.8722, 0.1842], ["F", "18h", 0.135, 0.865, 0.9419]], "relaxed_in": "r²SCAN+U (U = 1.7 eV on Mn)", "starting_structure": "a guess, made by putting other elements into another crystal's structure, and relaxing or resizing it with learned potentials"}, "values": {"mean_charges_e": {"Cs": 0.95, "Mn": 1.81, "In": 2.19, "F": -0.79}, "mean_basin_volumes_Å3": {"Cs": 40.8, "Mn": 8.8, "In": 11.2, "F": 16.0}}, "ground_state": {"method": "r²SCAN+U", "program": "our DFT code", "energy_above_hull_meV_per_atom": 0, "magnetic_order": "antiferromagnetic", "kind_of_order_is_decided_in_this_method": false}, "notes_on_the_results": {"notes": ["The remaining notes are on the crystal's structure and ground state.", "The magnetic order is undecided, since the lowest states are too close to rank with confidence.", "The crystal comes out as a metal with its U, which suits insulators: a U favours moments, and an order of charges or orbitals that would open a gap can be missed."]}, "run_times": {"this_property": ["Our DFT code, r²SCAN+U single point with Bader charges (36 atoms, 64 k-points, spin-polarised): 47 s on 16 vCPUs (Intel Xeon)."]}}